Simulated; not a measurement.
{"step": "Zn(C2H5)Cl* → ZnCl* + C2H5*", "face": "Ni(111)", "about": "Part of a network of reactions for the thermal atomic layer deposition of Ni on itself. The slab was cut from the crystal at rev-vdW-DF2's lattice (a = 3.497 Å), and is 6.1 Å thick, with its lowest 50% of atoms held. It's a magnet in rev-vdW-DF2, with up to 0.7 μB on an atom, and the learned potentials that proposed its structures take no spin. In rev-vdW-DF2's tests of this slab with Cl, CO and an adatom, a finer k-mesh than the energies' moved an energy of adsorption by up to 0.01 eV (0.8%), a wider cell (where the site was the same) by 0.007 eV (0.4%), and more held layers by 0.01 eV (0.6%), where the percentages are of those energies' mean size. r²SCAN+rVV10 makes the clean slab a stronger magnet than rev-vdW-DF2 does (0.81 μB an atom against 0.65), and can stand apart on it: counted from CH₄ and H₂, it puts a C atom 0.48 eV higher, against at most 0.13 on the pure metals without spin.", "method": "Plane-wave PAW DFT in our DFT code. rev-vdW-DF2 made the structures and vibrations, from starts that learned potentials proposed, and r²SCAN+rVV10, optB88-vdW and RPBE are single points on those structures. optB88-vdW is close kin to rev-vdW-DF2, so their agreement shows little, and RPBE has no dispersion, so it binds large fragments too weakly. A star marks what is adsorbed. Each fragment is alone in its cell on a clean face, where a film that grows is crowded and rough. Energies are electronic, with no zero-point energy unless they say so. The slab is Ni64, with its lowest 32 atoms held, in a cell of 0.85 nm² by 22.5 Å, with a dipole correction. Its k-mesh is 2×2 shifted for structures and 3×3 shifted for energies, which are extrapolated from a Gaussian smearing of 0.2 eV. Each energy had a search for lower electronic states. rev-vdW-DF2's also tested for a magnet, and the other methods have spin only where it found one. Wavenumbers are with the slab held still, so by the reduced mass the stretch of a bond to one of its atoms is too low, by up to about half where that atom is much the lighter. Reactants and products are each at their lowest found, and apart, from runs that aren't among those timed here. Free molecules and solids were relaxed in rev-vdW-DF2 too, in cells and meshes of their own, and each method has one cutoff for them and the slab. Atoms count as bonded within 1.22 times the sum of their covalent radii plus 0.1 Å, and hollows of different stacking aren't told apart.", "search": "The learned potential PET-MAD began 18 scans and 40 guesses with the bonds half made, and refined the lowest, which it also tried at 24 other places. Another learned potential climbed from 32 copies of the lowest tops. DFT tried 2 of the lowest paths, and a lower one may exist. Moves between sites and conformers are taken to be faster than the step. One calculator jumped between all these structures, which is the likely cause of any warning on its trajectory's energy.", "known_errors": ["Against 15 barriers of small molecules on Ru, Rh, Ir and NiAl, derived from measurements (three are those of functionals that match molecular beams, one of them RPBE), the mean absolute error was 0.41 eV (46% of the mean size) in rev-vdW-DF2, 0.50 (55%) in r²SCAN+rVV10, 0.35 (39%) in optB88-vdW and 0.16 (18%) in RPBE. On average rev-vdW-DF2 put the 7 from the gas 0.56 eV (77%) too low, the 5 splittings on the surface 0.29 eV (31%) too low and the 3 recombinations 0.28 eV (22%) too high. In rev-vdW-DF2, 29 differences between them of over 0.2 eV (0.87 on average) were 58% off, and 86% had the right sign. So rev-vdW-DF2 missed our pass mark (0.2 eV and 25%, with differences under 50% off and 85% right in sign). RPBE met it. Trends between faces are barely tested. No measured case had a halogen, a precursor or a large ligand, or was on Mo or a silicide.", "In all 26 whole reactions that were checked against tabulated enthalpies (of metal halides, carbonyls and RuO₄), all four methods put the way from the gaseous precursor to the film too far uphill, by a mean 1.6 to 1.9 eV a molecule (47% to 57% of the mean size). Their spread doesn't show this error, and how it's shared among the steps is unknown.", "A random 162 steps were searched again on PET-MAD alone, about three times as hard and from another seed. In rev-vdW-DF2 its top was over 0.1 eV lower (about 14% of a typical barrier) in 24, and that much higher in 11. Only 10 of the lower ones were converged saddles that lead to the products, and those were at most 0.5 eV lower.", "As a test of the program alone, VASP made r²SCAN+rVV10 single points on the same structures for 1099 steps of smaller fragments without spin. Its barriers differed from our DFT code's by a mean 0.004 eV (0.6% of their mean size), and by at most 0.03."], "outcome": "On the lowest proposed path DFT couldn't converge this step's saddle, so the barrier is only an estimate, which may be too high or too low. The top is no stationary point: DFT relaxed it with its reacting coordinates held where PET-MAD's path was highest, and with springs on any other bond within the adsorbate that was about to part. ", "in_rev-vdW-DF2": {"apart": {"ZnCl*": "Zn to 3 Ni", "C2H5*": "C to 3 Ni"}, "at_the_top": {"bonds_to_the_slab_Å": {"Zn1–Ni(s)": [2.36, 2.39, 2.41], "C2–Ni(s)": [2.03], "Cl9–Ni(s)": [2.46]}, "own_bonds_Å": {"C2–H3": 1.12, "C2–H4": 1.11, "C2–C5": 1.53, "C5–H6": 1.1, "C5–H7": 1.11, "C5–H8": 1.1, "Zn1–Cl9": 2.26}, "bader_charge_e": -0.1, "bader_charges_e": {"Zn1": 0.63, "C2": -0.21, "H3": 0.01, "H4": -0.03, "C5": 0.03, "H6": 0.01, "H7": -0.0, "H8": -0.01, "Cl9": -0.53}, "work_function_eV": {"clean": 5.33, "with_it": 4.71}, "d_band_centre_of_the_bonded_atoms_when_clean_eV": -1.46, "moment_of_the_cell_μB": {"clean": 41.45, "with_it": 40.59}, "largest_move_of_a_slab_atom_Å": 0.33, "wavenumbers_cm-1": "131i 51 65 77 80 89 91 183 196 215 288 375 531 845 926 980 1125 1167 1354 1375 1412 1418 2751 2801 2875 2932 2987"}}, "notes": ["Zn(C2H5)Cl* has no energy, as it relaxed to Zn(C2H5)* + Cl*.", "No barrier was sought between the gas and its adsorbed state."], "run_times": ["a search for a fragment's poses with the learned potential PET-MAD (73 atoms): 611 s on 16 vCPUs (AMD EPYC).", "a search for a step's saddles with the learned potential PET-MAD (73 atoms): 3,659 s on 16 vCPUs (Intel Xeon).", "rev-vdW-DF2 search for a saddle and its ends in our DFT code, with the learned potential PET-MAD choosing the steps, 2 runs (73 atoms): 3,121 to 4,921 s each on 16 vCPUs (AMD EPYC, Intel Xeon).", "rev-vdW-DF2 relaxation of a slab in our DFT code (64 atoms): 78 s on 16 vCPUs (AMD EPYC).", "rev-vdW-DF2 single point on a slab in our DFT code, with a search for lower electronic states, 3 runs (64 to 73 atoms): 145 to 328 s each on 16 vCPUs (AMD EPYC, Intel Xeon).", "r²SCAN+rVV10 single point on a slab in our DFT code, with a search for lower electronic states, 2 runs (64 to 73 atoms): 550 to 601 s each on 16 vCPUs (AMD EPYC, Intel Xeon).", "optB88-vdW single point on a slab in our DFT code, with a search for lower electronic states, 2 runs (64 to 73 atoms): 158 to 281 s each on 16 vCPUs (AMD EPYC).", "RPBE single point on a slab in our DFT code, with a search for lower electronic states, 2 runs (64 to 73 atoms): 308 to 316 s each on 16 vCPUs (Intel Xeon).", "searches for saddles and their ends with a learned potential, and not DFT (73 atoms): 32 s on one shared H100.", "rev-vdW-DF2 force constants of an adsorbate by finite differences in our DFT code, 2 runs (73 atoms): 715 to 1,046 s each on 16 vCPUs (AMD EPYC)."]}